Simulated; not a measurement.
{"material": "amorphous SiO₂/largely crystalline HfO₂ with an oxide layer of 75% Ge and 25% Po", "family": "dipole layers between amorphous silica and largely crystalline hafnia", "design": {"dopant": "Po", "codopant": "Ge", "share": 75}, "added_cations_1e14_per_cm2": {"Ge": 5.44, "Po": 1.81}, "method": "Learned potentials made this structure. NEP89 quenched the two films, and PET-MAD relaxed them, and then, with every mass set to 25 u, melted the middle of the stack at 5000 K, held it at 3200 K for 4.5 ps, cooled it to 1400 K in 9 ps and then to 100 K, and relaxed it. r²SCAN at 500 eV (PAW, Γ point, dipole correction) then relaxed it for up to 12 steps, towards 0.12 eV/Å. Atoms tagged 0 stayed where the potentials put them, and those tagged 2 moved as one body. The undoped stacks' and crystalline oxides' values were calculated beforehand in the DFT code, with the same PAW files. A threshold shift is the vacuum step of a blank, which is the same stack with a layer of HfO₂, less this stack's.", "check_against_measurements": "This method missed its check: for six elements, differences between mean shifts were 0.32 V off, where 0.25 was allowed and predicting no change gives 0.44. That supports a large change's direction, and not its size. The other quantities are unchecked. No measured shift was compared for Ge. No measured shift was compared for Po.", "limits": "There is no silicon channel, gate metal or fixed charge, and the layer was put at the interface by hand. The potentials have no explicit long-range electrostatics. PET-MAD's energies favour large dipoles more than r²SCAN's do, so it probably exaggerates differences between layers. The slab's free faces can set its gap. The melt's height is fixed by an assumed volume for each oxide, which the added thickness mostly repeats.", "note": "This is one small glass. Its step scatters from glass to glass by 0.6 to 1.2 V, depending on the layer, so only the mean of many is a prediction. A state's shares are as the DFT code divides it among the atoms, and another division would give other shares.", "zero_of_the_shifts": "The blank only adds HfO₂ to HfO₂, which should shift nothing, yet its vacuum step lies 0.26 ± 0.05 V from that of the stack with no layer, for an unknown cause. So the zero of these shifts is unsure by about that much, and those from the blank were mostly more negative than the measured ones.", "threshold_shift_of_all_cells_V": {"mean": -0.609, "standard_error": 0.074, "cells": 126, "mean_from_the_stack_with_no_layer": -0.348}, "left_out_of_the_mean_because": "the gap was under 0.2 eV", "r2SCAN": {"vacuum_step_hafnia_less_silica_eV": -1.2, "slab_gap_eV": 0.018, "highest_filled_state_shares": {"O": 0.32, "Si": 0.01, "Hf": 0.0, "Ge": 0.01, "Po": 0.66}, "lowest_empty_state_shares": {"O": 0.97, "Si": 0.0, "Hf": 0.03, "Ge": 0.0, "Po": 0.0}, "threshold_shift_V": -0.03, "largest_force_left_eV_per_angstrom": 0.343, "dopants": {"Ge": {"effective_coordination_number": 3.96, "oxygen_bond_angstrom": 1.752, "share_of_its_oxygens_on_Si": 0.2, "share_of_its_oxygens_on_Hf": 0.6}, "Po": {"effective_coordination_number": 3.33, "oxygen_bond_angstrom": 2.09, "share_of_its_oxygens_on_Si": 0.67, "share_of_its_oxygens_on_Hf": 0.33}}, "Si_O_Si_bridges": 44, "oxygens_on_one_Si": 9, "O_O_bonds": 0}, "structure_from_the_learned_potentials": {"cell_angstrom": [10.5, 10.5, 29.0], "elements": "O Si O O Si Si O O O O O Si O Si O Si O O Si O O O O Si Si O Si O Si O Si O O O Si Si O O Si O O O Si O Si O Si Si Si O O O Si Si O O O Si O O O O O O O Si O O O O O O O O O Hf Hf O O O O O O O O Hf O O O O O O O Hf O O O O O O Hf Hf O O O O Hf O Hf Hf O O O Hf Hf O O O O Hf O O O Hf O Hf O O O Hf Hf Hf O Hf O Hf O Hf Hf Hf Hf O O Hf Ge Po O O O Ge O O O Ge Ge O Po O O O O Ge O O O Ge O O", "tags": "100000110010011000101101101111001010101110010001001100001110001000001010212211122222122112221212211112211111122111121221112122222222221111221111111111111111111111111111", "positions_angstrom": [[8.295, 9.454, 9.467], [5.124, 1.172, 6.076], [5.323, 3.706, 8.414], [8.865, 1.651, 5.779], [7.66, 2.62, 6.298], [10.136, 1.412, 6.749], [8.19, 3.262, 13.386], [3.43, 0.53, 10.346], [8.237, 4.099, 6.046], [4.528, 6.225, 8.42], [10.039, 9.262, 11.56], [8.641, 9.618, 7.906], [7.549, 8.554, 5.055], [3.098, 0.922, 12.037], [3.075, 2.58, 11.67], [0.167, 6.698, 8.44], [8.772, 8.165, 7.204], [3.753, 8.69, 8.881], [2.856, 10.0, 9.28], [9.89, 0.076, 7.628], [9.006, 3.317, 10.167], [6.356, 1.334, 13.171], [0.75, 8.021, 7.644], [9.837, 7.67, 11.358], [0.565, 10.322, 10.898], [2.434, 0.303, 7.94], [7.311, 8.69, 10.512], [8.195, 7.557, 11.293], [2.302, 3.691, 10.828], [3.392, 4.488, 9.892], [5.025, 7.752, 8.465], [9.002, 6.321, 5.236], [6.218, 1.748, 10.106], [10.246, 2.674, 7.778], [9.657, 3.313, 14.14], [6.013, 2.256, 8.611], [8.495, 1.993, 17.821], [3.163, 4.462, 7.017], [10.266, 2.539, 9.454], [1.496, 4.739, 11.767], [6.738, 9.758, 11.575], [3.552, 1.296, 5.696], [1.809, 5.321, 6.715], [1.536, 0.36, 12.043], [9.44, 5.14, 6.264], [1.423, 5.681, 8.268], [2.34, 0.419, 6.33], [0.908, 5.551, 13.038], [8.935, 7.883, 5.596], [7.305, 10.165, 7.182], [1.433, 9.45, 9.853], [10.257, 4.797, 13.896], [4.047, 4.688, 8.409], [1.264, 8.144, 6.095], [5.156, 1.198, 7.714], [0.493, 4.634, 5.994], [6.146, 7.916, 9.662], [5.837, 10.306, 12.853], [10.222, 1.035, 10.152], [9.471, 5.82, 7.742], [0.996, 1.225, 5.924], [10.416, 8.448, 5.191], [0.139, 6.889, 12.515], [2.024, 6.709, 5.848], [6.22, 2.295, 5.586], [6.49, 9.203, 6.133], [7.465, 2.416, 7.902], [5.609, 8.139, 6.989], [10.33, 7.067, 9.942], [2.268, 9.375, 5.808], [1.214, 3.12, 9.794], [5.518, 10.246, 5.399], [4.399, 5.052, 23.895], [2.971, 1.862, 20.355], [6.884, 10.301, 22.128], [8.358, 3.301, 23.515], [9.584, 6.636, 19.72], [5.604, 8.442, 20.317], [3.22, 5.071, 19.292], [1.634, 3.298, 22.129], [4.401, 8.55, 23.892], [6.881, 3.302, 22.132], [9.606, 3.31, 21.927], [4.402, 1.551, 23.892], [5.147, 7.161, 17.992], [5.769, 5.052, 22.422], [4.359, 10.303, 21.935], [7.056, 4.739, 15.737], [7.239, 9.894, 16.907], [1.634, 6.798, 22.131], [1.959, 1.546, 23.942], [9.654, 1.553, 23.881], [8.392, 8.283, 19.451], [0.52, 5.048, 22.414], [0.55, 6.932, 18.283], [7.213, 8.552, 23.943], [1.958, 5.046, 23.944], [2.252, 0.146, 18.658], [3.041, 8.398, 19.694], [6.341, 1.947, 16.006], [9.549, 0.862, 16.444], [0.523, 8.547, 22.412], [4.355, 6.803, 21.937], [4.375, 2.078, 18.173], [8.219, 5.554, 18.856], [4.589, 4.1, 14.476], [6.29, 3.044, 14.488], [6.147, 3.57, 12.027], [6.629, 8.791, 18.62], [0.524, 1.547, 22.411], [7.214, 1.55, 23.942], [5.132, 10.134, 18.274], [7.471, 0.082, 19.309], [9.356, 10.174, 19.794], [4.642, 3.34, 19.698], [1.959, 8.549, 23.943], [6.466, 3.395, 18.566], [6.883, 6.801, 22.133], [1.636, 10.299, 22.126], [1.277, 4.907, 18.337], [3.007, 5.478, 16.625], [5.54, 5.16, 20.36], [9.652, 5.053, 23.888], [6.333, 1.417, 18.007], [9.654, 8.55, 23.883], [8.36, 6.799, 23.516], [4.354, 3.306, 21.937], [9.606, 6.802, 21.927], [7.212, 5.051, 23.945], [3.104, 3.297, 23.521], [8.36, 10.3, 23.513], [5.771, 1.55, 22.421], [9.61, 10.302, 21.927], [3.106, 10.297, 23.518], [0.291, 8.652, 20.252], [8.221, 4.037, 17.499], [5.528, 1.504, 20.332], [4.296, 6.701, 19.881], [3.106, 6.797, 23.521], [5.772, 8.552, 22.42], [4.004, 0.072, 19.824], [10.093, 4.614, 17.377], [0.445, 5.13, 20.189], [1.493, 8.737, 18.434], [3.921, 7.048, 16.69], [5.741, 5.52, 11.701], [1.434, 2.937, 18.177], [6.799, 6.167, 13.309], [4.309, 10.316, 12.456], [1.599, 1.826, 14.537], [0.906, 0.888, 15.812], [0.182, 1.293, 20.217], [2.216, 5.84, 13.976], [6.565, 6.306, 15.055], [1.609, 1.674, 19.271], [3.021, 1.302, 13.758], [7.725, 2.178, 11.482], [4.902, 6.862, 15.247], [8.877, 10.235, 14.908], [7.653, 7.541, 15.637], [9.236, 2.831, 15.618], [7.483, 9.287, 15.289], [6.181, 9.356, 14.123], [2.696, 8.226, 16.868], [10.23, 10.058, 17.957], [3.028, 4.656, 15.025], [0.204, 2.264, 13.482], [1.919, 3.379, 15.337]]}, "structure_after_r2SCAN": {"cell_angstrom": [10.5, 10.5, 29.0], "elements": "O Si O O Si Si O O O O O Si O Si O Si O O Si O O O O Si Si O Si O Si O Si O O O Si Si O O Si O O O Si O Si O Si Si Si O O O Si Si O O O Si O O O O O O O Si O O O O O O O O O Hf Hf O O O O O O O O Hf O O O O O O O Hf O O O O O O Hf Hf O O O O Hf O Hf Hf O O O Hf Hf O O O O Hf O O O Hf O Hf O O O Hf Hf Hf O Hf O Hf O Hf Hf Hf Hf O O Hf Ge Po O O O Ge O O O Ge Ge O Po O O O O Ge O O O Ge O O", "tags": "100000110010011000101101101111001010101110010001001100001110001000001010212211122222122112221212211112211111122111121221112122222222221111221111111111111111111111111111", "positions_angstrom": [[8.319, 9.452, 9.47], [5.124, 1.172, 6.076], [5.323, 3.706, 8.414], [8.865, 1.651, 5.779], [7.66, 2.62, 6.298], [10.136, 1.412, 6.749], [8.296, 3.194, 13.338], [3.455, 0.547, 10.312], [8.237, 4.099, 6.046], [4.528, 6.225, 8.42], [10.078, 9.253, 11.579], [8.641, 9.618, 7.906], [7.549, 8.554, 5.055], [3.152, 0.91, 11.999], [3.143, 2.583, 11.665], [0.167, 6.698, 8.44], [8.772, 8.165, 7.204], [3.753, 8.69, 8.881], [2.866, 10.001, 9.269], [9.89, 0.076, 7.628], [9.056, 3.314, 10.168], [6.403, 1.317, 13.124], [0.75, 8.021, 7.644], [9.864, 7.664, 11.359], [0.587, 10.318, 10.9], [2.434, 0.303, 7.94], [7.338, 8.666, 10.498], [8.228, 7.544, 11.279], [2.328, 3.663, 10.816], [3.401, 4.492, 9.893], [5.025, 7.752, 8.465], [9.002, 6.321, 5.236], [6.254, 1.749, 10.099], [10.246, 2.674, 7.778], [9.755, 3.287, 14.073], [6.013, 2.256, 8.611], [8.572, 2.042, 17.81], [3.163, 4.462, 7.017], [10.296, 2.523, 9.448], [1.492, 4.703, 11.734], [6.796, 9.743, 11.57], [3.552, 1.296, 5.696], [1.809, 5.321, 6.715], [1.581, 0.368, 12.02], [9.44, 5.14, 6.264], [1.423, 5.681, 8.268], [2.34, 0.419, 6.33], [0.959, 5.54, 13.009], [8.935, 7.883, 5.596], [7.305, 10.165, 7.182], [1.451, 9.45, 9.853], [10.32, 4.785, 13.884], [4.047, 4.688, 8.409], [1.264, 8.144, 6.095], [5.156, 1.198, 7.714], [0.493, 4.634, 5.994], [6.15, 7.93, 9.652], [5.873, 10.302, 12.814], [10.214, 1.024, 10.171], [9.471, 5.82, 7.742], [0.996, 1.225, 5.924], [10.416, 8.448, 5.191], [0.185, 6.879, 12.504], [2.024, 6.709, 5.848], [6.22, 2.295, 5.586], [6.49, 9.203, 6.133], [7.465, 2.416, 7.902], [5.609, 8.139, 6.989], [10.352, 7.066, 9.944], [2.268, 9.375, 5.808], [1.267, 3.049, 9.781], [5.518, 10.246, 5.399], [4.465, 5.072, 23.771], [3.156, 1.857, 20.06], [6.949, 10.321, 22.003], [8.424, 3.322, 23.39], [9.653, 6.62, 19.616], [5.596, 8.563, 20.166], [3.262, 5.123, 19.218], [1.699, 3.318, 22.004], [4.467, 8.57, 23.768], [6.946, 3.322, 22.008], [9.672, 3.33, 21.803], [4.467, 1.571, 23.768], [5.208, 7.208, 17.886], [5.834, 5.072, 22.298], [4.425, 10.323, 21.811], [7.202, 4.756, 15.594], [7.394, 9.921, 16.823], [1.7, 6.818, 22.007], [2.025, 1.566, 23.818], [9.719, 1.574, 23.756], [8.427, 8.249, 19.305], [0.586, 5.069, 22.29], [0.597, 6.935, 18.166], [7.279, 8.573, 23.819], [2.024, 5.066, 23.82], [2.368, 0.122, 18.511], [3.074, 8.407, 19.555], [6.601, 1.927, 15.93], [9.584, 0.839, 16.343], [0.589, 8.567, 22.287], [4.421, 6.824, 21.812], [4.733, 2.642, 17.774], [8.337, 5.446, 18.727], [4.69, 4.073, 14.447], [6.396, 3.012, 14.406], [6.271, 3.574, 12.011], [6.708, 8.824, 18.491], [0.59, 1.568, 22.287], [7.28, 1.57, 23.818], [5.203, 10.276, 18.14], [7.558, 0.06, 19.236], [9.448, 10.154, 19.709], [4.664, 3.442, 19.66], [2.025, 8.57, 23.818], [6.385, 3.506, 18.324], [6.948, 6.821, 22.008], [1.702, 10.319, 22.002], [1.369, 4.929, 18.188], [3.079, 5.481, 16.55], [5.597, 5.188, 20.23], [9.718, 5.074, 23.764], [6.519, 1.433, 17.962], [9.72, 8.57, 23.759], [8.425, 6.82, 23.391], [4.42, 3.327, 21.813], [9.672, 6.822, 21.802], [7.278, 5.071, 23.821], [3.17, 3.317, 23.397], [8.426, 10.32, 23.388], [5.837, 1.571, 22.296], [9.675, 10.322, 21.802], [3.172, 10.318, 23.394], [0.347, 8.645, 20.114], [8.433, 4.063, 17.281], [5.606, 1.573, 20.098], [4.334, 6.739, 19.771], [3.171, 6.817, 23.397], [5.838, 8.572, 22.296], [4.07, -0.095, 19.744], [10.249, 4.664, 17.107], [0.512, 5.132, 20.034], [1.515, 8.738, 18.251], [3.998, 7.047, 16.568], [5.644, 5.452, 11.661], [1.539, 2.954, 18.054], [6.809, 6.154, 13.181], [4.356, 10.284, 12.386], [1.685, 1.797, 14.488], [0.942, 0.85, 15.737], [0.298, 1.277, 20.077], [2.296, 5.803, 13.914], [6.65, 6.304, 14.913], [1.699, 1.649, 19.105], [3.108, 1.259, 13.727], [7.777, 2.17, 11.419], [4.977, 6.835, 15.141], [8.95, 10.234, 14.779], [7.712, 7.556, 15.532], [9.358, 2.791, 15.559], [7.557, 9.298, 15.186], [6.187, 9.376, 14.116], [2.772, 8.225, 16.745], [10.301, 10.051, 17.852], [3.118, 4.62, 14.953], [0.313, 2.257, 13.418], [2.029, 3.338, 15.294]]}, "run_times": ["melt and quench of 2 cells with the learned potential PET-MAD, 64 runs (168 atoms): 3,401 to 5,595 s each on 4 vCPUs (AMD EPYC, Intel Xeon).", "r²SCAN relaxation, 128 runs (168 atoms): 415 to 2,333 s each on 16 vCPUs (AMD EPYC, Intel Xeon).", "HSE06 single point, 4 runs (168 atoms): 967 to 1,011 s each on 16 vCPUs (AMD EPYC)."]}